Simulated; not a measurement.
{"material": "Cu(001) on CaMoO₄(001) (scheelite structure)", "family": "metal films on oxides and halides", "design": {"metal": "Cu(001)", "substrate": "CaMoO4(001)"}, "interface": "Cu(001) on CaMoO₄(001) (scheelite structure)", "metal_structure": "fcc", "model": "A clean film on a clean face, at 0 K. It is strained to a common cell with at least six of its atoms to a layer, and never to a smaller one or a multiple of that, even where the two lattices match, so it usually meets the face at many different sites. The work of adhesion is the work to part them, or twice the metal's surface energy if that is less. The contact angle follows from it by the Young–Dupré equation.", "method": "r²SCAN+rVV10 with PAW at 450 eV, in the DFT code. The learned potential PET-MAD searched for the face's reconstruction and the film's placing, and DFT relaxed the lowest that it found, with the ceramic's lower half held and the film's outer layers rigid. There is no dipole correction. Each material's crystal and surface energy, and an insulator's band edges, were calculated once beforehand, and aren't among this design's timed runs.", "check_against_measurements": {"summary": "The work of adhesion was compared with published wetting, mostly read at second hand (Harding 1970, Ogino 1973, Li 1992, Gladkikh 2015, and others). Nearly all is of liquid drops, whose works were divided by 0.78, the median ratio of the liquids' measured tensions to the calculated surface energies. On 46 pairs, changes were 0.73 J/m² off, against 0.84 for predicting none, but changes of substrate alone were no better than predicting none, and Fe, Co and Ni on silica came out about 1 J/m² too low. So the least change is supported only for a change of metal. A single contact angle, fitted to all pairs, does better, at 0.60. Pairs that reacted in the laboratory were left out, though some are allowed here, such as Ti on MgO. The angle was not scored, and the height and the barrier are unchecked. Three pairs that were found later, on Y₂O₃ and BaTiO₃, were missed by 0.4 to 0.6 J/m², and leave those figures nearly as they are. Only 16 of the listed crystals were compared, so the rest are unchecked, as are films of Sb, Bi and compounds.", "properties": {"work of adhesion": {"bar": "missed, with an error in a change of 0.73 J/m² where at most 0.45 was allowed, and 73% of signs right where 80% were needed", "least_change_taken_as_resolved": "0.8 J/m²"}}, "failed": {"a work of adhesion's change between two substrates": "an error in a change of 0.68 J/m², against a bar of 0.45 and 0.60 for predicting no change"}}, "known_limit": "The work to part is the strained film's, while the metal's surface energy is the unstrained one. The contact angle, the cap on the work of adhesion and any interface energy therefore mix the two, and may be biased where the strain changes the film's area by over 5%, as it does in this cell. The size of that bias wasn't calculated.", "warnings": ["A barrier below about 1 eV may be no barrier at all, since r²SCAN's Fermi level stops near its own conduction edge, which lies up to 0.8 eV below HSE06's.", "There is no Hubbard U, and no spin unless the metal is a magnet, so electrons that pass to the oxide's cations are poorly described."], "work_of_adhesion_J_per_m2": 0.65, "work_to_part_J_per_m2": 0.65, "work_to_part_before_sides_relax_J_per_m2": 0.81, "work_to_part_by_PET_MAD_J_per_m2": 0.49, "given_back_as_sides_relax_J_per_m2": {"film": 0.04, "ceramic": 0.11}, "contact_angle_degrees": 133, "metal_surface_energy_J_per_m2": 2.02, "ceramic_surface_energy_mean_of_both_faces_J_per_m2": 0.72, "first_layer_above_highest_ceramic_atom_angstrom": 1.95, "first_layer_to_nearest_ceramic_atom": {"Cu–O": {"least_angstrom": 2.04, "mean_angstrom": 2.53, "film_atoms": 9, "film_atoms_near_the_least": 4, "near_means_within_angstrom": 0.35}, "Cu–Ca": {"least_angstrom": 3.09, "mean_angstrom": 3.62, "film_atoms": 9, "film_atoms_near_the_least": 3, "near_means_within_angstrom": 0.35}, "Cu–Mo": {"least_angstrom": 3.24, "mean_angstrom": 3.76, "film_atoms": 9, "film_atoms_near_the_least": 4, "near_means_within_angstrom": 0.35}}, "in_the_top_angstrom_of_a_cell_of_the_bare_face": "2 O and 1 Mo", "area_angstrom2": 54.1, "film_principal_strains": [-0.0261, -0.0261], "angle_as_laid_between_film_shortest_in_plane_bond_and_face_shortest_repeat_degrees": 45.0, "k_mesh": [4, 4, 1], "electron_barrier_with_HSE06_edges_eV": 0.55, "ceramic_HSE06_gap_on_its_mesh_eV": 4.86, "barrier_range_over_the_middle_atoms_eV": 0.31, "barrier_definition": "The bulk's HSE06 conduction edge, lined up on the electrostatic potential at the slab's middle atoms, less the slab's r²SCAN+rVV10 Fermi level. The range is the span of those atoms' line-ups. That span is between single sites of a thin, relaxed slab, and isn't the mean's error. In 173 test designs the innermost atoms alone moved the mean by at most about 0.25 eV.", "bulk_HSE06_and_r2SCAN_edges_seconds_on_16_CPUs": 61, "crystals": ["CaMoO₄ is indexed in I41/a, with a = 5.202 Å, c = 11.306 Å, as DFT relaxed it. It started from the Crystallography Open Database's entry 1570754, which PET-MAD relaxed first."], "structure_relaxed_by_PET_MAD": {"cell_angstrom": [[5.202, 5.202, 0.0], [-5.202, 5.202, 0.0], [0.0, 0.0, 29.086]], "elements": ["O", "O", "O", "O", "Ca", "Ca", "Mo", "Mo", "O", "O", "O", "O", "O", "O", "O", "O", "Ca", "Ca", "Mo", "Mo", "O", "O", "O", "O", "O", "O", "O", "O", "Ca", "Ca", "Mo", "Mo", "O", "O", "O", "O", "O", "O", "O", "O", "Ca", "Ca", "Mo", "Mo", "O", "O", "O", "O", "Cu", "Cu", "Cu", "Cu", "Cu", "Cu", "Cu", "Cu", "Cu", "Cu", "Cu", "Cu", "Cu", "Cu", "Cu", "Cu", "Cu", "Cu", "Cu", "Cu", "Cu", "Cu", "Cu", "Cu", "Cu", "Cu", "Cu", "Cu", "Cu", "Cu", "Cu", "Cu", "Cu", "Cu", "Cu", "Cu"], "positions_angstrom": [[0.867, 3.76, 5.501], [0.867, 8.962, 5.501], [-0.864, 6.645, 5.5], [-0.864, 1.443, 5.5], [-2.6, 5.202, 6.517], [2.602, 5.202, 6.517], [0.002, 2.601, 6.484], [0.002, 7.803, 6.484], [-1.29, 8.691, 7.385], [-1.29, 3.489, 7.385], [1.293, 1.712, 7.385], [1.293, 6.914, 7.385], [1.252, 4.361, 8.304], [-3.95, 4.361, 8.304], [-1.25, 6.042, 8.304], [3.952, 6.042, 8.304], [-2.6, 7.803, 9.239], [-2.6, 2.601, 9.239], [-5.201, 5.202, 9.254], [0.001, 5.202, 9.254], [-0.794, 9.142, 10.218], [-0.794, 3.94, 10.218], [0.794, 1.262, 10.218], [0.794, 6.464, 10.218], [-1.796, 6.455, 11.198], [3.405, 6.456, 11.188], [1.796, 3.947, 11.183], [-3.406, 3.948, 11.202], [-0.002, 2.6, 12.054], [-0.0, 7.801, 12.066], [-2.602, 5.203, 12.147], [2.599, 5.2, 12.132], [3.826, 4.349, 13.123], [-1.382, 4.338, 13.137], [-3.836, 6.05, 13.133], [1.376, 6.056, 13.121], [1.261, 3.45, 14.017], [1.275, 8.632, 14.075], [-1.304, 6.927, 14.033], [-1.24, 1.784, 14.029], [-0.069, 10.36, 14.915], [0.051, 5.238, 14.904], [-2.671, 7.728, 14.865], [2.672, 7.871, 14.888], [-3.511, 6.518, 15.875], [1.979, 6.637, 15.97], [3.309, 3.695, 15.957], [-1.756, 3.922, 15.9], [3.305, 9.682, 17.901], [4.818, 7.774, 18.072], [1.642, 11.547, 17.904], [1.094, 8.408, 18.134], [2.661, 6.451, 17.954], [-0.472, 10.29, 18.176], [4.607, 11.776, 18.145], [6.14, 9.876, 18.148], [3.031, 13.711, 18.001], [3.004, 11.748, 19.928], [4.614, 9.908, 19.967], [6.466, 8.191, 19.88], [1.317, 10.038, 19.902], [2.919, 8.164, 19.861], [4.685, 6.509, 20.05], [-0.564, 8.376, 19.929], [1.101, 6.544, 19.922], [2.86, 4.868, 19.902], [2.932, 9.996, 21.806], [4.666, 8.262, 21.806], [1.198, 11.73, 21.806], [1.198, 8.262, 21.806], [2.932, 6.528, 21.806], [-0.536, 9.996, 21.806], [4.666, 11.73, 21.806], [6.4, 9.996, 21.806], [2.932, 13.464, 21.806], [2.932, 11.73, 23.586], [4.666, 9.996, 23.586], [6.4, 8.262, 23.586], [1.198, 9.996, 23.586], [2.932, 8.262, 23.586], [4.666, 6.528, 23.586], [-0.536, 8.262, 23.586], [1.198, 6.528, 23.586], [2.932, 4.794, 23.586]]}, "structure_relaxed_by_DFT": {"cell_angstrom": [[5.202, 5.202, 0.0], [-5.202, 5.202, 0.0], [0.0, 0.0, 29.086]], "elements": ["O", "O", "O", "O", "Ca", "Ca", "Mo", "Mo", "O", "O", "O", "O", "O", "O", "O", "O", "Ca", "Ca", "Mo", "Mo", "O", "O", "O", "O", "O", "O", "O", "O", "Ca", "Ca", "Mo", "Mo", "O", "O", "O", "O", "O", "O", "O", "O", "Ca", "Ca", "Mo", "Mo", "O", "O", "O", "O", "Cu", "Cu", "Cu", "Cu", "Cu", "Cu", "Cu", "Cu", "Cu", "Cu", "Cu", "Cu", "Cu", "Cu", "Cu", "Cu", "Cu", "Cu", "Cu", "Cu", "Cu", "Cu", "Cu", "Cu", "Cu", "Cu", "Cu", "Cu", "Cu", "Cu", "Cu", "Cu", "Cu", "Cu", "Cu", "Cu"], "positions_angstrom": [[0.867, 3.76, 5.501], [0.867, 8.962, 5.501], [-0.864, 6.645, 5.5], [-0.864, 1.443, 5.5], [-2.6, 5.202, 6.517], [2.602, 5.202, 6.517], [0.002, 2.601, 6.484], [0.002, 7.803, 6.484], [-1.29, 8.691, 7.385], [-1.29, 3.489, 7.385], [1.293, 1.712, 7.385], [1.293, 6.914, 7.385], [1.252, 4.361, 8.304], [-3.95, 4.361, 8.304], [-1.25, 6.042, 8.304], [3.952, 6.042, 8.304], [-2.6, 7.803, 9.239], [-2.6, 2.601, 9.239], [-5.201, 5.202, 9.254], [0.001, 5.202, 9.254], [-0.794, 9.142, 10.218], [-0.794, 3.94, 10.218], [0.794, 1.262, 10.218], [0.794, 6.464, 10.218], [-1.783, 6.429, 11.119], [3.399, 6.434, 11.112], [1.787, 3.974, 11.097], [-3.414, 3.976, 11.13], [-0.016, 2.603, 12.054], [0.002, 7.808, 12.091], [-2.603, 5.21, 12.108], [2.587, 5.201, 12.091], [3.82, 4.334, 13.046], [-1.407, 4.306, 13.083], [-3.828, 6.098, 13.057], [1.379, 6.089, 13.059], [1.249, 3.514, 13.842], [1.278, 8.708, 13.961], [-1.314, 6.876, 13.903], [-1.246, 1.744, 13.91], [-0.107, 10.35, 14.883], [0.085, 5.277, 14.889], [-2.717, 7.711, 14.69], [2.709, 7.936, 14.754], [-3.606, 6.576, 15.739], [1.999, 6.775, 15.904], [3.257, 3.66, 15.8], [-1.675, 3.923, 15.817], [3.001, 9.888, 17.76], [4.723, 8.142, 17.854], [1.329, 11.713, 17.76], [1.127, 8.25, 17.888], [2.894, 6.454, 17.806], [-0.453, 10.072, 17.944], [4.658, 11.685, 17.932], [6.343, 9.938, 17.946], [3.054, 13.562, 17.813], [2.958, 11.716, 19.641], [4.647, 9.932, 19.676], [6.459, 8.222, 19.651], [1.28, 9.986, 19.648], [2.938, 8.202, 19.637], [4.706, 6.524, 19.664], [-0.521, 8.266, 19.695], [1.197, 6.502, 19.685], [2.95, 4.802, 19.684], [2.956, 9.975, 21.517], [4.69, 8.241, 21.517], [1.222, 11.709, 21.517], [1.222, 8.241, 21.517], [2.956, 6.507, 21.517], [-0.512, 9.975, 21.517], [4.69, 11.709, 21.517], [6.424, 9.975, 21.517], [2.956, 13.443, 21.517], [2.956, 11.709, 23.298], [4.69, 9.975, 23.298], [6.424, 8.241, 23.298], [1.222, 9.975, 23.298], [2.956, 8.241, 23.298], [4.69, 6.507, 23.298], [-0.512, 8.241, 23.298], [1.222, 6.507, 23.298], [2.956, 4.773, 23.298]]}, "run_times": ["search of a film's placings with PET-MAD (84 atoms): 119 s on 16 vCPUs (AMD EPYC).", "r²SCAN+rVV10 relaxation of a slab, 5 runs (36 to 84 atoms): 45 to 557 s each on 16 vCPUs (AMD EPYC, Intel Xeon).", "r²SCAN+rVV10 levels of a slab (84 atoms): 102 s on 16 vCPUs (AMD EPYC)."]}